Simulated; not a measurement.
{"property": "core-level binding energies and their shifts (XPS)", "surface": "bare α-Al₂O₃(0001)", "species": "CCTBA (dicobalt hexacarbonyl tert-butylacetylene), adsorbed whole. 1 of its C is bonded to 1 O of the surface; 3 of its O are each bonded to 1 Al of the surface; 1 of its C is bonded to 1 Al of the surface; 1 of its Co is bonded to 1 Al of the surface. Within the slab 1 Al–O bond opened.", "structure_from": "r²SCAN+rVV10 in our DFT code relaxed it, after a search with a learned potential. It's the lowest structure found in which the adsorbate stays whole, and its reactions, which may lead lower, weren't searched for. In that functional it lies at -2.20 eV from the clean slab and the free adsorbate.", "series": ["Core levels after adsorption of CCTBA on bare oxides, changing the oxide", "Core levels after adsorption of CCTBA on α-Al₂O₃(0001), changing how the surface is ended"], "slab": "The slab was cut from the bulk crystal, with 4 Al–O₃–Al layers, of which the lowest is held. Its back is bare and relaxed. Here its cell has 56 Al, 90 O, 12 C, 2 Co and 10 H in all, on 1.37 nm², which makes 0.73 of the added species per nm².", "definition": "A binding energy is the energy that takes one electron out of that atom's core shell, with the other electrons relaxed and the nuclei held, as in the main line of an X-ray photoelectron spectrum (XPS). It counts from the clean face's vacuum level, with the substrate's own lines held where they are on the clean face, as spectra are aligned in practice. A measured spectrum counts from the sample's Fermi level, and so lies several eV lower, so it's the distances between the lines here, the substrate's included, that compare with one. A shift is this line less the other, so that a positive one is a higher binding energy. Its initial-state part is the change in the depth of the shell's Kohn–Sham level without a hole, and its final-state part is the rest, which is negative where the hole is better screened. Satellites, multiplets and vibrations are left out.", "method": "Plane-wave PAW DFT in VASP 6.6.1, in r²SCAN, HSE06 and PBEsol, all on that one structure, with a cutoff of 450 eV, real-space projectors, Gaussian smearing of 0.05 eV, the Γ point, and the Coulomb kernel cut off across the vacuum. The PAW files are Al_GW, O, C, Co and H. Each energy is the difference of two self-consistent total energies, with and without the hole (ΔSCF). The hole is spherical and has no spin, and the rest of the core is frozen. The runs have no spin. The electron leaves the slab. Our own classical correction turns the thin slab, with a hole in every cell, into a thick solid with one hole. It treats the hole as a charge in a layered dielectric (after Komsa and Pasquarello, Phys. Rev. Lett. 110, 095505, 2013), whose permittivity is the slab's own answer to a field in r²SCAN. With a hole the bands' fillings are held, with few or no empty bands, so VASP's warnings of too few bands and of their order are expected. The energy is minimised until a step gains under 3 meV, or for at most 16 steps (twice, if those still gain over 30), in PBEsol from the ground state's orbitals, and then in each other functional from the last one's. That aims at the state which grows out of the ground state, though where the hole pulls an empty level down, electrons can drift into it. Charges are Bader's, from critic2, and count the hole's own. They're only a rough guide to a shift, since a hole makes its atom's basin swell, and the border between two atoms of one element moves easily. So a species' gain of Bader electrons overstates what the hole draws from the slab, most of all where its atom is bonded to the surface. A bond here is a distance within about 0.4 Å of the sum of two covalent radii.", "scale": "The calculation gives only differences, so each functional is made to match one measured line of each element, which no shift depends on: Co 2p3/2 at 778.06 eV from the Fermi level in CoTe₂ (as given by Shelke et al., 2025), with HSE06 made to match r²SCAN on CoCp(CO)2 gas instead; O 1s at 539.9 eV in H2O gas (as given by Ozaki et al., 2016); C 1s at 290.84 eV in CH4 gas (as given by Wang and Chong, 2025); Al 2p3/2 at 72.7 eV from the Fermi level in aluminium (as given by Preobrajenski et al., 2021), with HSE06 made to match r²SCAN on AlCl3 gas instead. ", "known_errors": "Our lab check was on OH, water and small molecules on oxides, half of them on TiO₂. r²SCAN missed 14 measured shifts between two lines of one element in one sample by 0.30 eV on average, or 11% of their mean size (HSE06 by 0.31 eV and PBEsol by 0.29 eV), and by 1.1 at most, and had the right sign in 14 of the 14 of 0.2 eV or more. It missed 4 distances between lines of unlike elements by 0.34 eV on average, or 0.16% (HSE06 by 0.26 eV and PBEsol by 0.53 eV), and by 0.5 at most. That met our own marks. It had no case like this one, with such a species on this sort of substrate, so these values' errors may be larger. A transition metal's own line in a compound is less sure: r²SCAN missed 6 measured shifts of Ti, Cr, Fe and Co between gases by 0.45 eV on average, or 18% (HSE06 by 0.30 eV). The scale of Co and Al is set in a metallic crystal, and carries over to other materials less well. On such scales r²SCAN's binding energies of gases were off from measurements by -0.1 to +0.1 eV for Sn, -1.2 to -0.3 eV for Ti, -1.1 to -0.3 eV for Cr, +0.3 to +0.4 eV for Fe and +0.2 to +0.9 eV for Co (at most 0.3%), and no other element was tested. A distance between such a line and another element's has that error too, and shifts between like compounds should be surer. On the molecules by which we chose the PAW files, r²SCAN's shifts differed on average from those of all-electron PySCF, whose whole core relaxes, by 0.04 eV for Co (5%; 2 molecules; 0.17 eV in the final-state part alone), 0.03 eV for O (2%; 8 molecules; 0.05 eV in the final-state part alone), 0.05 eV for C (1%; 10 molecules; 0.03 eV in the final-state part alone) and 0.15 eV for Al (6%; 6 molecules; 0.09 eV in the final-state part alone). In tests on a few insulators and semiconductors, a line moved by 0.03 eV on average and 0.16 at most with the holes twice as far apart, at the same coverage (21 holes, in PBEsol); by 0.03 eV on average and 0.10 at most with a thicker slab (9 holes, in PBEsol); by 0.01 eV on average and 0.08 at most with a finer k-mesh (15 holes, in PBEsol); by 0.03 eV on average and 0.13 at most with a cutoff of 600 eV and exact projectors (9 holes, in r²SCAN). Between our thin slabs of one compound, the distance of the substrate's own lines from each other varies by up to about 0.4 eV (0.7 in SrTiO₃). No shift of a surface species from a free molecule was checked against measurements, and such a one also has the error of the face's vacuum level. The lines are for this coverage, and include the field of the species in the other cells. In three PBEsol tests outside metals, a quarter of the coverage moved a line by 0.14 to 0.37 eV, or 14 to 27% of the species' change to the vacuum level. A line also depends on its structure: bonds 0.02 Å shorter moved one molecule's Hf 4f by 0.22 eV.", "not_calculated": "The lines of 2 further sorts of atom in or beside the species.", "substrate": {"about": "Its own lines are of a hole on one atom near the clean slab's middle, which is only 3 Å under its outermost atoms, moved by their initial-state shifts to the mean of that element's atoms there.", "binding_energy_eV": {"Al 2p3/2": {"r²SCAN": 78.69, "HSE06": 78.57, "PBEsol": 78.47}, "O 1s": {"r²SCAN": 535.34, "HSE06": 535.24, "PBEsol": 535.46}}, "electronic_permittivity_in_the_slab's_middle_in_r²SCAN": 3.2, "change_of_the_vacuum_level_from_the_clean_face's_in_r²SCAN_eV": -0.65}, "lines": [{"line": "Co 2p3/2", "atom": "Co1", "which_is": "Co in CCTBA, bonded to 5 C and Co, and to Al of the surface", "atoms_like_it_with_itself": 1, "bond_lengths_ang": {"C": [1.75, 1.76, 1.9, 1.96, 1.96], "Co": [2.48], "surface Al": [2.68]}, "height_over_the_clean_face's_outermost_heavy_atom_ang": 3.0, "doubt": "Its energy was slow to settle, probably as electrons drifted into a level that the hole pulls down. So every functional's value may include some or all of that transfer, and a measured line may be split, or lie higher. ", "binding_energy_eV": {"r²SCAN": 786.96, "HSE06": 787.08, "PBEsol": 786.77}, "shifts": [{"from": "free CCTBA's Co bonded to 5 C and Co", "eV": {"r²SCAN": 0.12, "HSE06": 0.45, "PBEsol": -0.06}, "initial-state_part_in_r²SCAN_eV": 0.92, "final-state_part_in_r²SCAN_eV": -0.8}], "in_r²SCAN": {"bader_charge_without_and_with_the_hole_e": [0.55, 0.37], "species'_gain_of_bader_electrons_with_the_hole": 0.22, "correction_for_the_hole's_images_already_included_eV": 2.63}}, {"line": "O 1s", "atom": "O2", "which_is": "O in CCTBA, bonded to C, and to Al of the surface", "atoms_like_it_with_itself": 1, "bond_lengths_ang": {"C": [1.24], "surface Al": [1.95]}, "height_over_the_clean_face's_outermost_heavy_atom_ang": 1.8, "doubt": "Its energy was slow to settle, probably as electrons drifted into a level that the hole pulls down. So every functional's value may include some or all of that transfer, and a measured line may be split, or lie higher. ", "binding_energy_eV": {"r²SCAN": 537.75, "HSE06": 537.73, "PBEsol": 537.78}, "shifts": [{"from": "the substrate's own line", "eV": {"r²SCAN": 2.41, "HSE06": 2.49, "PBEsol": 2.31}, "initial-state_part_in_r²SCAN_eV": 2.44, "final-state_part_in_r²SCAN_eV": -0.03}, {"from": "free CCTBA's O bonded to C", "eV": {"r²SCAN": -1.77, "HSE06": -1.78, "PBEsol": -1.77}, "initial-state_part_in_r²SCAN_eV": -1.03, "final-state_part_in_r²SCAN_eV": -0.74}], "in_r²SCAN": {"bader_charge_without_and_with_the_hole_e": [-1.3, -0.77], "species'_gain_of_bader_electrons_with_the_hole": 0.22, "correction_for_the_hole's_images_already_included_eV": 2.55}}, {"line": "O 1s", "atom": "O3", "which_is": "O in CCTBA, bonded to C, and to Al of the surface", "atoms_like_it_with_itself": 2, "bond_lengths_ang": {"C": [1.17], "surface Al": [2.05]}, "height_over_the_clean_face's_outermost_heavy_atom_ang": 2.2, "doubt": "Its energy was slow to settle, probably as electrons drifted into a level that the hole pulls down. So every functional's value may include some or all of that transfer, and a measured line may be split, or lie higher. ", "binding_energy_eV": {"r²SCAN": 539.74, "HSE06": 539.67, "PBEsol": 539.72}, "shifts": [{"from": "the substrate's own line", "eV": {"r²SCAN": 4.4, "HSE06": 4.43, "PBEsol": 4.26}, "initial-state_part_in_r²SCAN_eV": 4.69, "final-state_part_in_r²SCAN_eV": -0.29}, {"from": "free CCTBA's O bonded to C", "eV": {"r²SCAN": 0.22, "HSE06": 0.16, "PBEsol": 0.18}, "initial-state_part_in_r²SCAN_eV": 1.23, "final-state_part_in_r²SCAN_eV": -1.01}], "in_r²SCAN": {"bader_charge_without_and_with_the_hole_e": [-1.26, -0.78], "species'_gain_of_bader_electrons_with_the_hole": 0.16, "range_of_the_like_atoms'_initial-state_shifts_from_this_one_eV": [0.0, 0.08], "correction_for_the_hole's_images_already_included_eV": 2.61}}, {"line": "C 1s", "atom": "C4", "which_is": "C in CCTBA, bonded to O and Co, and to O of the surface", "atoms_like_it_with_itself": 1, "bond_lengths_ang": {"O": [1.24], "Co": [1.96], "surface O": [1.36]}, "height_over_the_clean_face's_outermost_heavy_atom_ang": 1.6, "doubt": "Its energy was slow to settle, probably as electrons drifted into a level that the hole pulls down. So every functional's value may include some or all of that transfer, and a measured line may be split, or lie higher. ", "binding_energy_eV": {"r²SCAN": 293.27, "HSE06": 293.6, "PBEsol": 293.23}, "shifts": [{"from": "free CCTBA's C bonded to O and Co (the mean of 6 such atoms, at 293.23 eV in r²SCAN, which lie from 293.15 to 293.38)", "eV": {"r²SCAN": 0.04, "HSE06": 0.01, "PBEsol": -0.02}, "initial-state_part_in_r²SCAN_eV": 1.24, "final-state_part_in_r²SCAN_eV": -1.2}], "in_r²SCAN": {"bader_charge_without_and_with_the_hole_e": [1.34, 0.48], "species'_gain_of_bader_electrons_with_the_hole": 0.71, "correction_for_the_hole's_images_already_included_eV": 2.56}}, {"line": "Co 2p3/2", "atom": "Co5", "which_is": "Co in CCTBA, bonded to 5 C and Co", "atoms_like_it_with_itself": 1, "bond_lengths_ang": {"C": [1.72, 1.74, 1.78, 2.02, 2.05], "Co": [2.48]}, "height_over_the_clean_face's_outermost_heavy_atom_ang": 3.3, "binding_energy_eV": {"r²SCAN": 786.87, "HSE06": 786.66, "PBEsol": 786.81}, "shifts": [{"from": "free CCTBA's Co bonded to 5 C and Co", "eV": {"r²SCAN": -0.03, "HSE06": -0.02, "PBEsol": -0.08}, "initial-state_part_in_r²SCAN_eV": 0.89, "final-state_part_in_r²SCAN_eV": -0.92}], "in_r²SCAN": {"bader_charge_without_and_with_the_hole_e": [0.53, 0.38], "species'_gain_of_bader_electrons_with_the_hole": 0.18, "correction_for_the_hole's_images_already_included_eV": 2.64}}, {"line": "C 1s", "atom": "C6", "which_is": "C in CCTBA, bonded to H, C and 2 Co, and to Al of the surface", "atoms_like_it_with_itself": 1, "bond_lengths_ang": {"H": [1.1], "C": [1.36], "Co": [1.96, 2.02], "surface Al": [2.16]}, "height_over_the_clean_face's_outermost_heavy_atom_ang": 2.5, "binding_energy_eV": {"r²SCAN": 290.25, "HSE06": 290.28, "PBEsol": 290.38}, "shifts": [{"from": "free CCTBA's C bonded to H, C and 2 Co", "eV": {"r²SCAN": 0.07, "HSE06": 0.17, "PBEsol": 0.01}, "initial-state_part_in_r²SCAN_eV": 0.84, "final-state_part_in_r²SCAN_eV": -0.77}], "in_r²SCAN": {"bader_charge_without_and_with_the_hole_e": [-0.69, -1.44], "species'_gain_of_bader_electrons_with_the_hole": 0.17, "correction_for_the_hole's_images_already_included_eV": 2.64}}, {"line": "O 1s", "atom": "O7", "which_is": "O in CCTBA, bonded to C", "atoms_like_it_with_itself": 3, "bond_lengths_ang": {"C": [1.14]}, "height_over_the_clean_face's_outermost_heavy_atom_ang": 5.3, "doubt": "Its energy was slow to settle, probably as electrons drifted into a level that the hole pulls down. So every functional's value may include some or all of that transfer, and a measured line may be split, or lie higher. ", "binding_energy_eV": {"r²SCAN": 539.49, "HSE06": 539.64, "PBEsol": 539.38}, "shifts": [{"from": "the substrate's own line", "eV": {"r²SCAN": 4.15, "HSE06": 4.41, "PBEsol": 3.92}, "initial-state_part_in_r²SCAN_eV": 4.25, "final-state_part_in_r²SCAN_eV": -0.1}, {"from": "free CCTBA's O bonded to C", "eV": {"r²SCAN": -0.03, "HSE06": 0.13, "PBEsol": -0.16}, "initial-state_part_in_r²SCAN_eV": 0.79, "final-state_part_in_r²SCAN_eV": -0.82}], "in_r²SCAN": {"bader_charge_without_and_with_the_hole_e": [-1.14, -0.68], "species'_gain_of_bader_electrons_with_the_hole": 0.18, "range_of_the_like_atoms'_initial-state_shifts_from_this_one_eV": [-0.09, 0.02], "correction_for_the_hole's_images_already_included_eV": 2.72}}, {"line": "C 1s", "atom": "C8", "which_is": "C in CCTBA, bonded to O and Co", "atoms_like_it_with_itself": 3, "bond_lengths_ang": {"O": [1.14], "Co": [1.78]}, "height_over_the_clean_face's_outermost_heavy_atom_ang": 5.1, "doubt": "Its energy was slow to settle, probably as electrons drifted into a level that the hole pulls down. So every functional's value may include some or all of that transfer, and a measured line may be split, or lie higher. ", "binding_energy_eV": {"r²SCAN": 293.15, "HSE06": 293.54, "PBEsol": 293.12}, "shifts": [{"from": "free CCTBA's C bonded to O and Co (the mean of 6 such atoms, at 293.23 eV in r²SCAN, which lie from 293.15 to 293.38)", "eV": {"r²SCAN": -0.08, "HSE06": -0.05, "PBEsol": -0.12}, "initial-state_part_in_r²SCAN_eV": 0.81, "final-state_part_in_r²SCAN_eV": -0.89}], "in_r²SCAN": {"bader_charge_without_and_with_the_hole_e": [1.02, 0.44], "species'_gain_of_bader_electrons_with_the_hole": 0.17, "correction_for_the_hole's_images_already_included_eV": 2.7}}, {"line": "C 1s", "atom": "C9", "which_is": "C in CCTBA, bonded to O and Co", "atoms_like_it_with_itself": 2, "bond_lengths_ang": {"O": [1.17], "Co": [1.74]}, "height_over_the_clean_face's_outermost_heavy_atom_ang": 2.6, "doubt": "Its energy was slow to settle, probably as electrons drifted into a level that the hole pulls down. So every functional's value may include some or all of that transfer, and a measured line may be split, or lie higher. ", "binding_energy_eV": {"r²SCAN": 293.18, "HSE06": 293.58, "PBEsol": 293.19}, "shifts": [{"from": "free CCTBA's C bonded to O and Co (the mean of 6 such atoms, at 293.23 eV in r²SCAN, which lie from 293.15 to 293.38)", "eV": {"r²SCAN": -0.05, "HSE06": -0.01, "PBEsol": -0.05}, "initial-state_part_in_r²SCAN_eV": 1.44, "final-state_part_in_r²SCAN_eV": -1.49}], "in_r²SCAN": {"bader_charge_without_and_with_the_hole_e": [0.96, 0.32], "species'_gain_of_bader_electrons_with_the_hole": 0.27, "correction_for_the_hole's_images_already_included_eV": 2.59}}, {"line": "C 1s", "atom": "C10", "which_is": "C in CCTBA, bonded to 2 C and 2 Co", "atoms_like_it_with_itself": 1, "bond_lengths_ang": {"C": [1.36, 1.5], "Co": [1.9, 2.05]}, "height_over_the_clean_face's_outermost_heavy_atom_ang": 3.8, "binding_energy_eV": {"r²SCAN": 290.15, "HSE06": 290.23, "PBEsol": 290.33}, "shifts": [{"from": "free CCTBA's C bonded to 2 C and 2 Co", "eV": {"r²SCAN": -0.17, "HSE06": -0.06, "PBEsol": -0.23}, "initial-state_part_in_r²SCAN_eV": 0.79, "final-state_part_in_r²SCAN_eV": -0.96}], "in_r²SCAN": {"bader_charge_without_and_with_the_hole_e": [-0.28, -1.16], "species'_gain_of_bader_electrons_with_the_hole": 0.19, "correction_for_the_hole's_images_already_included_eV": 2.66}}, {"line": "Al 2p3/2", "atom": "Al11", "which_is": "surface Al bonded to 3 O, and to C and Co of the species", "atoms_like_it_with_itself": 1, "bond_lengths_ang": {"O": [1.7, 1.7, 1.85], "species C": [2.16], "species Co": [2.68]}, "height_over_the_clean_face's_outermost_heavy_atom_ang": 0.5, "binding_energy_eV": {"r²SCAN": 79.25, "HSE06": 79.17, "PBEsol": 79.08}, "shifts": [{"from": "the substrate's own line", "eV": {"r²SCAN": 0.56, "HSE06": 0.6, "PBEsol": 0.6}, "initial-state_part_in_r²SCAN_eV": 0.6, "final-state_part_in_r²SCAN_eV": -0.04}], "in_r²SCAN": {"bader_charge_without_and_with_the_hole_e": [2.46, 2.76], "correction_for_the_hole's_images_already_included_eV": 2.49}}, {"line": "O 1s", "atom": "O12", "which_is": "surface O bonded to 2 Al, and to C of the species", "atoms_like_it_with_itself": 1, "bond_lengths_ang": {"Al": [1.85, 2.08], "species C": [1.36]}, "height_over_the_clean_face's_outermost_heavy_atom_ang": 0.4, "binding_energy_eV": {"r²SCAN": 537.92, "HSE06": 537.88, "PBEsol": 537.96}, "shifts": [{"from": "the substrate's own line", "eV": {"r²SCAN": 2.58, "HSE06": 2.64, "PBEsol": 2.5}, "initial-state_part_in_r²SCAN_eV": 2.82, "final-state_part_in_r²SCAN_eV": -0.24}], "in_r²SCAN": {"bader_charge_without_and_with_the_hole_e": [-1.41, -0.84], "correction_for_the_hole's_images_already_included_eV": 2.5}}, {"line": "Al 2p3/2", "atom": "Al13", "which_is": "surface Al bonded to 3 O, and to O of the species", "atoms_like_it_with_itself": 3, "bond_lengths_ang": {"O": [1.7, 1.71, 1.71], "species O": [2.04]}, "height_over_the_clean_face's_outermost_heavy_atom_ang": 0.2, "binding_energy_eV": {"r²SCAN": 78.88, "HSE06": 78.83, "PBEsol": 78.75}, "shifts": [{"from": "the substrate's own line", "eV": {"r²SCAN": 0.19, "HSE06": 0.26, "PBEsol": 0.27}, "initial-state_part_in_r²SCAN_eV": -0.13, "final-state_part_in_r²SCAN_eV": 0.32}], "in_r²SCAN": {"bader_charge_without_and_with_the_hole_e": [2.47, 2.95], "range_of_the_like_atoms'_initial-state_shifts_from_this_one_eV": [-0.05, 0.15], "correction_for_the_hole's_images_already_included_eV": 2.41}}, {"line": "Al 2p3/2", "atom": "Al14", "which_is": "surface Al bonded to 5 O", "atoms_like_it_with_itself": 1, "bond_lengths_ang": {"O": [1.8, 1.85, 1.86, 1.87, 1.87]}, "height_over_the_clean_face's_outermost_heavy_atom_ang": -1.5, "binding_energy_eV": {"r²SCAN": 78.77, "HSE06": 78.67, "PBEsol": 78.57}, "shifts": [{"from": "the substrate's own line", "eV": {"r²SCAN": 0.07, "HSE06": 0.1, "PBEsol": 0.09}, "initial-state_part_in_r²SCAN_eV": -0.01, "final-state_part_in_r²SCAN_eV": 0.08}], "in_r²SCAN": {"bader_charge_without_and_with_the_hole_e": [2.5, 2.96], "correction_for_the_hole's_images_already_included_eV": 2.34}}], "agreement_of_the_functionals": {"shifts_whose_sign_they_agree_on": 8, "shifts_whose_sign_they_disagree_on": 1, "other_shifts_within_0.1_eV_of_zero_in_one_or_more": 8, "their_mean_span": "0.15 eV, or 15% of the shifts' mean size"}, "clean_face's_top_atoms'_binding_energies_in_r²SCAN_eV": ["Al bonded to 3 O, 0.0 Å deep: 79.04", "O bonded to 3 Al, 0.1 Å deep: 535.48", "Al bonded to 6 O, 1.0 Å deep: 78.19", "Al bonded to 6 O, 1.3 Å deep: 78.65"], "structure": {"about": "In Å, with z along the outward normal. The atoms with lines are numbered, and the rest of the species and the slab's nearest atoms follow.", "cell_ang": [[12.576, 0.0, 0.0], [-6.288, 10.891, 0.0], [0.0, 0.0, 24.0]], "atoms": ["Co1 0.00 0.00 0.00", "O2 -2.10 -1.54 -1.19", "O3 -3.42 2.09 -0.82", "C4 -1.14 -0.77 -1.39", "Co5 -0.77 2.33 0.33", "C6 0.92 1.65 -0.54", "O7 -1.52 -0.97 2.27", "C8 -1.21 2.47 2.05", "C9 -2.31 2.10 -0.42", "C10 1.00 1.40 0.80", "Al11 0.59 0.79 -2.50", "O12 -0.74 -0.48 -2.66", "Al13 -0.42 5.33 -2.78", "Al14 -2.35 0.22 -4.52", "C 2.23 3.17 2.03", "C 2.04 1.66 1.85", "C 3.35 1.05 1.31", "C 1.68 1.00 3.17", "O -1.53 2.65 3.13", "C -0.47 3.91 -0.28", "O -0.37 4.96 -0.77", "C 1.13 -1.33 -0.13", "O 1.84 -2.21 -0.15", "C -0.91 -0.60 1.38", "H 3.06 3.35 2.72", "H 1.33 3.64 2.45", "H 2.47 3.66 1.08", "H 3.64 1.51 0.36", "H 4.15 1.22 2.03", "H 3.25 -0.02 1.16", "H 0.75 1.39 3.58", "H 1.57 -0.08 3.04", "H 2.47 1.17 3.90", "H 1.62 2.23 -1.17", "O 2.02 0.10 -3.11", "O 1.14 4.77 -3.16", "O 0.19 2.28 -3.21", "O -0.66 6.98 -3.13", "O -1.69 4.25 -3.17", "O -3.86 0.64 -5.39", "O -3.35 -0.76 -3.31", "O -1.05 1.28 -5.33", "O -1.79 -1.39 -5.30", "O -2.42 1.59 -3.25", "Al -3.02 -2.34 -2.71", "Al -3.96 2.20 -2.79", "Al -0.41 -1.97 -4.08", "O 2.75 2.71 -3.11", "O -1.54 -3.02 -3.24", "O 1.08 -2.34 -3.14", "Al -4.92 -0.36 -4.04", "Al -1.31 2.73 -4.06", "O 0.66 -0.92 -5.22", "Al -2.19 7.40 -3.99", "Al 3.15 1.19 -4.00", "Al 2.28 5.92 -3.97", "O -1.93 5.98 -5.30", "O 0.90 6.36 -5.28"]}, "run_times": ["the ground state of a slab in VASP, in PBEsol and then r²SCAN and then HSE06, with its answer to a field (170 atoms): 3,013 s on 16 vCPUs (AMD EPYC).", "a core hole of a slab in VASP, in PBEsol and then r²SCAN and then HSE06, 14 runs (170 atoms): 1,417 to 2,493 s each on 16 vCPUs (AMD EPYC, Intel Xeon)."]}